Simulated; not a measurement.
{"formula": "Sr2GaTaO6", "space_group": "I4/m", "property": "elastic stiffness", "method": {"name": "r²SCAN, from the stresses under small strains with the atoms relaxed, at 0 K", "program": "dft", "known_error": "In our tests of r²SCAN on semiconductors and insulators without moments, the bulk modulus was typically 6% from the measured one (167 crystals), and the shear modulus 4%, mostly too high (57)."}, "notes": ["The values leave out spin–orbit coupling.", "The remaining notes are on the crystal's structure and ground state.", "In a wide-gap oxide of Ti, V, Nb, Ta, Mo or W, the gap in r²SCAN is typically 0 to 15% below the measured edge of absorption, by our tests.", "With spin–orbit coupling a gap in r²SCAN is usually too narrow, so it needn't be nearer the real one than the gap without."], "caution": "Some of these results are doubtful; see the notes after them.", "structure": {"cell": {"a": 5.561, "c": 7.927}, "sites": [["Sr", "4d", 0, 0.5, 0.25], ["Ga", "2a", 0, 0, 0], ["Ta", "2b", 0, 0, 0.5], ["O", "4e", 0, 0, 0.2502], ["O", "8h", 0.2222, 0.2777, 0]], "relaxed_in": "r²SCAN", "starting_structure": "a measured one from the Crystallography Open Database"}, "values": {"bulk_modulus_GPa": null, "shear_modulus_GPa": null, "young_modulus_GPa": null, "poisson_ratio": null, "elastically_stable": null, "elastic_constants_GPa": null, "density_g_per_cm3": 7.07}, "ground_state": {"method": "r²SCAN", "program": "dft", "energy_above_hull_meV_per_atom": 0, "magnetic_order": "none"}, "notes_on_the_results": {"notes": ["A strain of about 1% moves atoms by up to 0.25 Å, too far for the stresses to be taken as linear in it, so there are no reliable elastic constants. The crystal is very soft along that motion, or unstable. Atoms of the site O2, counting that element's sites in the structure's order, move furthest, one of them roughly along [1−1−1], under the strain ε₃ = −1%, ε₄ = −1.5%, ε₆ = −1.5% (x along a and y in the plane of a and b).", "A linear fit to the stresses all the same gives, in GPa, C₁₁ = 310, C₁₂ = 87.2, C₁₃ = 144, C₃₃ = 236, C₄₄ = 94.4, C₆₆ = 65.4, C₁₆ = 3.7 (atoms relaxed under strains of about 1%, x along a and y in the plane of a and b). Hill's mean of those gives a bulk modulus of 178 GPa and a shear modulus of 79.3 GPa. These numbers may be far off, and don't count as results."]}, "run_times": {"this_property": ["r²SCAN relaxation in a fixed cell for the elastic constants, 4 runs (10 atoms, 144 k-points): from 15 s (5 steps) to 51 s (11 steps) on 16 vCPUs (AMD EPYC), summing to 2.1 min."]}}